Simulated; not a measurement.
{"formula": "WRhPt2", "space_group": "Pmmn", "property": "relaxed structure and formation energy", "method": {"name": "r²SCAN", "program": "our DFT code", "known_error": "On alloys and other crystals with few anions or none in our tests, it missed measured formation enthalpies by 0.05 eV per atom and volumes by 1.5% on average. Its competing phases and elements may have used any of our builds. Put on one zero, their energies agreed within 0.13 meV per atom in nine of ten, but about one magnetic run in fifty ended in another state."}, "notes": ["A learned potential took the relaxation's first steps, and DFT finished it. No distortion of lower symmetry was looked for, except any that an order of spins or orbitals brings, so the crystal may be unstable against one.", "The values with spin–orbit coupling rest on a further run, with no atom moved. All the others leave it out. In our tests on six compounds, our DFT code and VASP differed by 0.01 eV per atom on average in the coupling's effect on the formation energy.", "The hull is built from a list of measured and predicted phases of these elements, in the same method. Most of those were relaxed by a learned potential and then loosely by DFT, which in a few left the potential's cell as it was.", "In our tests the cohesive energies of 22 transition metals missed by 0.4 eV per atom on average, and a compound carries its elements' errors in proportion.", "The states at the Fermi level are averaged over about 0.1 eV.", "The formation energy is relative to bcc W, fcc Rh and fcc Pt.", "Our list of phases has no other structure of this formula, so none was compared."], "structure": {"origin_choice": 2, "cell": {"a": 4.48, "b": 5.477, "c": 4.829}, "sites": [["W", "2a", 0.25, 0.25, 0.1556], ["Rh", "2b", 0.25, 0.75, 0.1491], ["Pt", "4e", 0.25, 0.5006, 0.6644]], "relaxed_in": "r²SCAN", "before_relaxation": {"source": "a calculated one from the Alexandria database", "space_group": "Pmmn", "origin_choice": 2, "cell": {"a": 4.519, "b": 5.515, "c": 4.869}, "sites": [["W", "2a", 0.25, 0.25, 0.1581], ["Rh", "2b", 0.25, 0.75, 0.1507], ["Pt", "4e", 0.25, 0.5008, 0.6645]]}}, "values": {"formation_energy_eV_per_atom": -0.3, "energy_above_hull_meV_per_atom": 0, "cohesive_energy_eV_per_atom": 6.49, "band_gap_eV": 0.0, "states_at_fermi_level_per_eV_per_atom": 0.66, "unenhanced_sommerfeld_coefficient_mJ_per_K2_per_mol_of_atoms": 1.56, "density_g_per_cm3": 18.97, "volume_Å3_per_atom": 14.81, "magnetic_order": "none", "formation_energy_with_spin_orbit_eV_per_atom": -0.288, "band_gap_with_spin_orbit_eV": 0.0, "states_at_fermi_level_with_spin_orbit_per_eV_per_atom": 0.73, "dimensions_of_bonding": 3, "is_polar": false, "nearest_neighbours_Å": {"W–Rh": 2.68, "Rh–Pt": 2.71}, "neighbours": {"W": "4 Rh (2 at 2.68 and 2 at 2.74 Å) and 8 Pt (2 at 2.74, 4 at 2.76 and 2 at 2.81 Å) [anticuboctahedron]", "Rh": "4 W (2 at 2.68 and 2 at 2.74 Å) and 8 Pt (2 at 2.71, 4 at 2.78 and 2 at 2.84 Å) [anticuboctahedron]", "Pt": "4 Rh (1 at 2.71, 2 at 2.78 and 1 at 2.84 Å), 4 Pt (1 at 2.73 and 3 at 2.75 Å) and 4 W (1 at 2.74, 2 at 2.76 and 1 at 2.81 Å) [anticuboctahedron]"}, "shortest_distances_of_other_pairs_Å": {"Rh–Rh": 3.82, "W–W": 3.84}, "lowest_mixture_of_other_formulas": [{"formula": "WPt2", "space_group": "Immm", "share_of_atoms": 0.469, "formation_energy_eV_per_atom": -0.348, "structure_is_from": "the Materials Project"}, {"formula": "WRh2Pt6", "space_group": "P4_2/mnm", "share_of_atoms": 0.281, "formation_energy_eV_per_atom": -0.237, "structure_is_by_analogy": true}, {"formula": "WRh3", "space_group": "P6_3/mmc", "share_of_atoms": 0.25, "formation_energy_eV_per_atom": -0.28, "structure_is_from": "the Materials Project"}], "energy_above_that_mixture_meV_per_atom": 0}, "notes_on_the_results": {"notes": ["The relaxed crystal is itself among the listed phases, one from Alexandria.", "No lower state came from starting with parallel or opposed spins."]}, "run_times": {"relaxation_and_ground_state": ["The learned potential PET-MAD, first guess at the structure, which DFT may not use (8 atoms): 17 s on 4 vCPUs (AMD EPYC).", "Our DFT code, r²SCAN single point, 7 runs (8 atoms): from 7 s (256 k-points, light settings) to 21 s (256 k-points, spin-polarised, light settings) on 4 vCPUs (AMD EPYC), summing to 99 s.", "Our DFT code, r²SCAN single point, 4 runs (16 atoms, 128 k-points, spin-polarised, light settings): 10 to 12 s each on 16 vCPUs (AMD EPYC), summing to 44 s.", "Our DFT code, r²SCAN relaxation, 2 runs (8 atoms): 10 s (300 k-points, 5 steps) and 11 s (756 k-points, 3 steps) on 16 vCPUs (AMD EPYC).", "Our DFT code, r²SCAN single point with band energies (8 atoms, 360 k-points, bands at 320 k-points): 9 s on 16 vCPUs (AMD EPYC).", "Our DFT code, r²SCAN single point with density of states (8 atoms, 192 k-points, 1,536-point k-mesh for the density of states): 12 s on 16 vCPUs (AMD EPYC).", "Our DFT code, r²SCAN+SOC single point with density of states (8 atoms, 192 k-points, 1,536-point k-mesh for the density of states): 29 s on 16 vCPUs (AMD EPYC).", "Together these used 38 vCPU-minutes."]}}